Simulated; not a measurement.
{"material": "amorphous SiO₂/largely crystalline HfO₂ with an oxide layer of 75% Sm and 25% Zr", "family": "dipole layers between amorphous silica and largely crystalline hafnia", "design": {"dopant": "Zr", "codopant": "Sm", "share": 75}, "added_cations_1e14_per_cm2": {"Sm": 5.44, "Zr": 1.81}, "method": "Learned potentials made this structure. NEP89 quenched the two films, and PET-MAD relaxed them, and then, with every mass set to 25 u, melted the middle of the stack at 5000 K, held it at 3200 K for 4.5 ps, cooled it to 1400 K in 9 ps and then to 100 K, and relaxed it. r²SCAN in our DFT code at 500 eV (PAW, Γ point, dipole correction) then relaxed it for up to 12 steps, towards 0.12 eV/Å. Atoms tagged 0 stayed where the potentials put them, and those tagged 2 moved as one body. The undoped stacks' and crystalline oxides' values were calculated beforehand in our DFT code, with the same PAW files. A threshold shift is the vacuum step of a blank, which is the same stack with a layer of HfO₂, less this stack's. The learned potential is poor for open 4f shells, so it melted Y in place of Sm, and only the DFT relaxation tells the two apart. There Sm is trivalent, with its 4f electrons held in the core, so their levels are left out of the gap.", "check_against_measurements": "This method missed its check: for six elements, differences between mean shifts were 0.32 V off, where 0.25 was allowed and predicting no change gives 0.44. That supports a large change's direction, and not its size. The other quantities are unchecked. No measured shift was compared for Sm. No measured shift was compared for Zr.", "limits": "There is no silicon channel, gate metal or fixed charge, and the layer was put at the interface by hand. The potentials have no explicit long-range electrostatics. PET-MAD's energies favour large dipoles more than r²SCAN's do, so it probably exaggerates differences between layers. The slab's free faces can set its gap. The melt's height is fixed by an assumed volume for each oxide, which the added thickness mostly repeats.", "note": "This is one small glass. Its step scatters from glass to glass by 0.6 to 1.2 V, depending on the layer, so only the mean of many is a prediction. A state's shares are as our DFT code divides it among the atoms, and another division would give other shares.", "caution": "Some of these results are doubtful; see the notes after them.", "zero_of_the_shifts": "The blank only adds HfO₂ to HfO₂, which should shift nothing, yet its vacuum step lies 0.26 ± 0.05 V from that of the stack with no layer, for an unknown cause. So the zero of these shifts is unsure by about that much, and those from the blank were mostly more negative than the measured ones.", "threshold_shift_of_all_cells_V": {"mean": -0.406, "standard_error": 0.067, "cells": 128, "mean_from_the_stack_with_no_layer": -0.142}, "r2SCAN": {"vacuum_step_hafnia_less_silica_eV": -2.683, "slab_gap_eV": 3.821, "highest_filled_state_shares": {"O": 0.96, "Si": 0.03, "Hf": 0.0, "Sm": 0.01, "Zr": 0.0}, "lowest_empty_state_shares": {"O": 0.4, "Si": 0.0, "Hf": 0.59, "Sm": 0.0, "Zr": 0.01}, "threshold_shift_V": 1.949, "largest_force_left_eV_per_angstrom": 0.268, "dopants": {"Sm": {"effective_coordination_number": 5.32, "oxygen_bond_angstrom": 2.335, "share_of_its_oxygens_on_Si": 0.45, "share_of_its_oxygens_on_Hf": 0.59}, "Zr": {"effective_coordination_number": 5.06, "oxygen_bond_angstrom": 2.067, "share_of_its_oxygens_on_Si": 0.18, "share_of_its_oxygens_on_Hf": 0.64}}, "Si_O_Si_bridges": 41, "oxygens_on_one_Si": 14, "O_O_bonds": 0}, "structure_from_the_learned_potentials": {"cell_angstrom": [10.5, 10.5, 29.0], "elements": "O O Si O O O O O O O Si O O O Si Si O O Si Si O O Si Si O O Si O Si Si O Si Si Si Si Si O Si Si O Si O Si O O O O O Si O O O O O O Si O O O O O O O Si O O Si O O O O O O Hf Hf Hf O O O Hf O O O O O Hf O O O Hf Hf Hf O O O Hf O O O O O Hf O O O O O O O Hf O O O O Hf O Hf O O Hf Hf O O O Hf O O O O O Hf O Hf Hf Hf Hf O Hf O O O Hf O Hf O O O Sm O Sm Sm Sm O O O Sm Zr O O O Sm O O O Zr", "tags": "101000101101001011110110100000111000111111111010111100001000001000010111221122212111221111121222212112122121221211111212211122222221111211122221111111111111111111111", "positions_angstrom": [[8.697, 8.645, 10.038], [10.096, 2.97, 6.024], [1.691, 0.579, 11.273], [10.276, 7.886, 8.147], [8.275, 9.634, 7.504], [0.673, 5.413, 7.265], [8.394, 5.201, 10.202], [6.567, 9.819, 5.359], [0.305, 4.226, 10.789], [0.301, 1.349, 11.627], [7.968, 6.648, 6.373], [2.083, 10.247, 12.574], [10.433, 0.871, 7.568], [6.603, 4.826, 8.365], [5.083, 5.916, 16.962], [10.237, 1.318, 6.014], [1.965, 4.568, 14.42], [8.293, 0.303, 11.393], [4.575, 7.655, 13.735], [1.684, 5.039, 10.578], [8.426, 7.992, 5.517], [2.94, 1.627, 10.892], [1.742, 3.362, 15.627], [3.906, 7.888, 7.923], [1.294, 6.326, 9.691], [9.047, 0.356, 5.389], [1.273, 0.52, 8.399], [5.052, 3.951, 6.543], [8.095, 9.594, 5.891], [8.754, 8.41, 8.455], [1.951, 2.044, 18.282], [5.324, 7.882, 10.72], [3.024, 2.566, 9.544], [2.573, 0.771, 5.859], [4.541, 2.48, 6.994], [5.128, 10.182, 6.024], [6.417, 9.016, 11.119], [9.208, 1.585, 11.708], [8.018, 9.212, 11.426], [4.208, 7.248, 16.664], [6.776, 5.109, 9.958], [4.526, 7.638, 12.119], [3.132, 5.077, 13.347], [2.823, 4.134, 9.87], [4.36, 4.058, 13.249], [2.347, 10.496, 7.295], [3.426, 6.505, 14.113], [4.578, 6.407, 7.774], [9.415, 3.965, 9.997], [8.752, 2.629, 10.571], [6.09, 6.515, 10.351], [6.181, 3.921, 10.883], [7.896, 7.128, 7.942], [5.435, 1.147, 6.706], [3.135, 2.264, 6.198], [9.962, 4.317, 6.986], [8.57, 8.684, 12.855], [4.354, 2.448, 8.6], [2.32, 7.533, 7.684], [6.473, 6.124, 6.016], [8.878, 5.3, 6.263], [1.109, 0.936, 5.178], [4.315, 8.304, 9.484], [0.96, 6.769, 8.159], [9.624, 3.639, 8.433], [4.681, 8.892, 6.909], [5.628, 5.337, 7.166], [1.738, 2.066, 8.713], [3.78, 10.468, 5.1], [1.089, 8.395, 15.25], [2.321, 5.443, 12.006], [1.327, 10.268, 9.834], [5.584, 5.698, 21.89], [6.838, 2.196, 23.471], [3.109, 3.71, 18.577], [5.932, 2.194, 19.783], [8.307, 5.7, 22.076], [5.584, 2.197, 21.889], [5.546, 0.448, 23.846], [8.483, 3.81, 18.279], [5.545, 7.453, 23.845], [9.616, 9.152, 18.263], [4.437, 3.932, 20.261], [3.154, 3.548, 16.485], [0.292, 3.949, 23.837], [9.423, 7.449, 22.364], [7.974, 7.826, 16.305], [1.718, 0.381, 20.06], [9.65, 2.142, 18.173], [3.202, 0.395, 18.517], [8.265, 7.591, 18.332], [6.841, 9.195, 23.471], [4.38, 7.382, 20.18], [3.059, 2.199, 22.085], [5.587, 9.194, 21.888], [9.421, 3.949, 22.363], [0.292, 0.448, 23.838], [9.643, 7.476, 20.204], [8.308, 9.198, 22.077], [8.204, 4.023, 16.339], [7.339, 4.843, 13.399], [4.171, 7.451, 22.375], [7.06, 2.079, 17.892], [7.988, 7.447, 23.894], [2.733, 3.949, 23.897], [7.032, 0.494, 19.951], [5.545, 3.951, 23.846], [9.795, 6.447, 15.021], [7.986, 3.949, 23.89], [1.583, 9.198, 23.471], [1.609, 4.151, 19.754], [0.291, 7.448, 23.838], [1.66, 7.408, 20.005], [6.917, 4.064, 19.597], [0.334, 5.804, 19.675], [0.594, 4.218, 16.362], [5.858, 9.267, 19.818], [0.334, 5.693, 21.881], [4.153, 9.076, 14.407], [1.585, 5.696, 23.47], [6.84, 5.699, 23.471], [6.465, 6.271, 17.796], [9.68, 0.443, 20.133], [6.989, 9.347, 18.081], [9.422, 0.45, 22.365], [3.056, 9.201, 22.085], [2.732, 0.449, 23.9], [3.057, 5.7, 22.084], [0.331, 2.197, 21.883], [7.988, 0.447, 23.892], [4.172, 0.45, 22.376], [4.467, 0.446, 20.207], [3.022, 7.575, 18.513], [0.527, 9.208, 19.768], [1.084, 6.275, 15.649], [4.173, 3.951, 22.374], [9.254, 5.762, 18.302], [8.425, 0.401, 18.254], [4.191, 5.487, 18.313], [0.333, 9.194, 21.883], [8.304, 2.198, 22.077], [1.585, 2.198, 23.469], [2.731, 7.449, 23.898], [5.73, 5.763, 19.831], [8.68, 0.227, 16.153], [5.954, 7.375, 14.554], [8.766, 2.213, 13.12], [5.153, 2.47, 16.203], [1.502, 1.871, 15.106], [5.511, 9.034, 16.225], [9.381, 8.726, 14.898], [8.625, 2.192, 15.21], [6.456, 2.176, 14.557], [5.48, 4.775, 15.954], [4.466, 9.165, 18.345], [2.33, 10.241, 14.693], [6.286, 3.449, 12.825], [1.515, 6.384, 17.664], [6.952, 7.464, 19.954], [1.955, 9.255, 18.16], [7.6, 5.849, 15.237], [9.66, 3.929, 20.157], [4.011, 0.43, 16.424], [4.5, 2.205, 18.378], [0.513, 2.127, 19.754]]}, "structure_after_r2SCAN": {"cell_angstrom": [10.5, 10.5, 29.0], "elements": "O O Si O O O O O O O Si O O O Si Si O O Si Si O O Si Si O O Si O Si Si O Si Si Si Si Si O Si Si O Si O Si O O O O O Si O O O O O O Si O O O O O O O Si O O Si O O O O O O Hf Hf Hf O O O Hf O O O O O Hf O O O Hf Hf Hf O O O Hf O O O O O Hf O O O O O O O Hf O O O O Hf O Hf O O Hf Hf O O O Hf O O O O O Hf O Hf Hf Hf Hf O Hf O O O Hf O Hf O O O Sm O Sm Sm Sm O O O Sm Zr O O O Sm O O O Zr", "tags": "101000101101001011110110100000111000111111111010111100001000001000010111221122212111221111121222212112122121221211111212211122222221111211122221111111111111111111111", "positions_angstrom": [[8.629, 8.57, 10.042], [10.096, 2.97, 6.024], [1.599, 0.668, 11.215], [10.276, 7.886, 8.147], [8.275, 9.634, 7.504], [0.673, 5.413, 7.265], [8.349, 5.244, 10.21], [6.567, 9.819, 5.359], [0.27, 4.24, 10.771], [0.194, 1.414, 11.582], [7.968, 6.648, 6.373], [1.975, 10.293, 12.475], [10.433, 0.871, 7.568], [6.603, 4.826, 8.365], [4.614, 6.197, 16.83], [10.237, 1.318, 6.014], [1.674, 4.65, 14.197], [8.237, 0.318, 11.135], [4.266, 7.77, 13.603], [1.65, 5.039, 10.502], [8.426, 7.992, 5.517], [2.851, 1.728, 10.885], [1.285, 3.514, 15.386], [3.906, 7.888, 7.923], [1.24, 6.359, 9.697], [9.047, 0.356, 5.389], [1.273, 0.52, 8.399], [5.052, 3.951, 6.543], [8.095, 9.594, 5.891], [8.754, 8.41, 8.455], [1.424, 2.27, 18.142], [5.247, 7.917, 10.671], [2.998, 2.6, 9.492], [2.573, 0.771, 5.859], [4.541, 2.48, 6.994], [5.128, 10.182, 6.024], [6.296, 9.082, 11.068], [9.087, 1.584, 11.619], [7.898, 9.258, 11.33], [3.75, 7.522, 16.516], [6.731, 5.152, 9.952], [4.354, 7.669, 12.008], [3.004, 5.104, 13.298], [2.77, 4.176, 9.73], [4.24, 4.075, 13.354], [2.347, 10.496, 7.295], [3.158, 6.592, 14.012], [4.578, 6.407, 7.774], [9.37, 4.012, 9.981], [8.646, 2.722, 10.58], [6.059, 6.572, 10.338], [6.07, 4.0, 10.879], [7.896, 7.128, 7.942], [5.435, 1.147, 6.706], [3.135, 2.264, 6.198], [9.962, 4.317, 6.986], [8.358, 8.806, 12.812], [4.354, 2.448, 8.6], [2.32, 7.533, 7.684], [6.473, 6.124, 6.016], [8.878, 5.3, 6.263], [1.109, 0.936, 5.178], [4.258, 8.349, 9.455], [0.96, 6.769, 8.159], [9.624, 3.639, 8.433], [4.681, 8.892, 6.909], [5.628, 5.337, 7.166], [1.726, 2.069, 8.674], [3.78, 10.468, 5.1], [0.827, 8.507, 15.144], [2.357, 5.439, 11.881], [1.284, 10.292, 9.832], [4.956, 5.936, 21.756], [6.21, 2.434, 23.338], [2.558, 3.955, 18.388], [5.334, 2.416, 19.686], [7.679, 5.938, 21.943], [4.956, 2.435, 21.755], [4.918, 0.685, 23.712], [7.884, 4.026, 18.25], [4.917, 7.691, 23.712], [9.143, 9.365, 18.137], [3.796, 4.176, 20.134], [2.621, 3.72, 16.318], [-0.336, 4.187, 23.704], [8.795, 7.686, 22.23], [7.519, 8.122, 16.237], [1.154, 0.614, 19.912], [9.156, 2.44, 18.057], [2.714, 0.641, 18.316], [7.746, 7.829, 18.265], [6.212, 9.433, 23.338], [3.755, 7.596, 20.04], [2.431, 2.437, 21.952], [4.959, 9.431, 21.754], [8.793, 4.186, 22.23], [-0.336, 0.686, 23.705], [9.046, 7.701, 20.085], [7.68, 9.435, 21.944], [7.537, 4.12, 16.324], [7.379, 4.546, 13.498], [3.543, 7.689, 22.242], [6.55, 2.282, 17.944], [7.36, 7.684, 23.76], [2.105, 4.186, 23.764], [6.438, 0.723, 19.942], [4.917, 4.189, 23.713], [9.444, 6.714, 14.974], [7.358, 4.186, 23.756], [0.955, 9.435, 23.337], [1.01, 4.374, 19.557], [-0.337, 7.686, 23.705], [1.06, 7.61, 19.76], [6.307, 4.321, 19.53], [-0.254, 6.004, 19.582], [-0.013, 4.298, 15.93], [5.317, 9.522, 19.717], [-0.294, 5.93, 21.748], [3.861, 9.21, 14.22], [0.957, 5.934, 23.336], [6.212, 5.936, 23.337], [5.969, 6.566, 17.694], [9.116, 0.686, 19.998], [6.547, 9.6, 18.056], [8.794, 0.687, 22.232], [2.428, 9.439, 21.952], [2.104, 0.687, 23.767], [2.429, 5.938, 21.95], [-0.297, 2.434, 21.75], [7.36, 0.685, 23.759], [3.544, 0.687, 22.243], [3.875, 0.694, 20.069], [2.506, 7.811, 18.312], [0.009, 9.44, 19.628], [0.773, 6.473, 15.405], [3.545, 4.189, 22.24], [8.73, 5.97, 18.162], [7.936, 0.659, 18.175], [3.715, 5.698, 18.141], [-0.295, 9.432, 21.75], [7.676, 2.436, 21.943], [0.957, 2.436, 23.336], [2.103, 7.686, 23.765], [5.146, 6.018, 19.711], [8.299, 0.562, 16.157], [5.635, 7.512, 14.433], [8.529, 2.036, 13.06], [4.899, 2.781, 16.015], [0.882, 2.022, 14.939], [5.24, 9.282, 16.056], [9.052, 9.034, 14.897], [8.774, 2.572, 15.174], [6.116, 2.065, 14.405], [5.011, 5.068, 15.823], [3.982, 9.399, 18.209], [2.017, 10.404, 14.623], [6.192, 3.307, 12.762], [1.156, 6.476, 17.393], [6.37, 7.7, 19.873], [1.447, 9.497, 18.001], [7.254, 6.029, 15.113], [9.06, 4.176, 20.075], [3.554, 0.665, 16.309], [3.965, 2.463, 18.231], [-0.004, 2.358, 19.624]]}, "notes_on_the_results": {"known_limit": "Where our DFT code holds a lanthanide's 4f shell in the core, it uses pslibrary's PAW files with an added f projector. That projector was set by agreement with VASP, so a repeat in VASP isn't wholly independent. "}, "run_times": ["melt and quench of 2 cells with the learned potential PET-MAD, 64 runs (165 atoms): 2,221 to 6,675 s each on 4 vCPUs (AMD EPYC, Intel Xeon).", "r²SCAN relaxation in our DFT code, 128 runs (165 atoms): 161 to 1,222 s each on 16 vCPUs (AMD EPYC, Intel Xeon).", "HSE06 single point in our DFT code, 4 runs (165 atoms): 526 to 1,057 s each on 16 vCPUs (AMD EPYC, Intel Xeon)."]}